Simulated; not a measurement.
{"formula": "Cs3PdCl6", "space_group": "P2_1/c", "property": "Bader charges", "method": {"name": "r²SCAN+rVV10, with Bader's analysis of the density", "program": "our DFT code", "known_error": "In our tests on over 100 crystals, our DFT code's and VASP's mean charges of an element differed by 0.01 e in the median, and by about 0.3 e at most, in perchlorates, where our DFT code's match a calculation with all the electrons."}, "notes": ["Sites are numbered by element in the order of the structure's list, and are given only where an element's atoms differ by 0.05 e or more.", "A Bader charge is not an oxidation state: in a salt it's usually smaller, and in an alloy it also counts how the atoms share the space.", "Our own script averages the atoms' charges, and gives any maximum of the density on a bond between two like atoms of a non-metal or metalloid to those atoms.", "The remaining notes are on the crystal's structure and ground state.", "Without a U, the gap in r²SCAN+rVV10 of a compound with moments on an open d shell can be several times too narrow.", "r²SCAN+rVV10 can choose the wrong magnetic order, or give one to a crystal that really has none."], "values": {"mean_charges_e": {"Cs": 0.87, "Pd": 0.98, "Cl": -0.6}, "charges_of_unlike_sites_e": {"Cl1": -0.56, "Cl2": -0.56, "Cl3": -0.68}, "mean_basin_volumes_Å3": {"Cs": 38.4, "Pd": 14.0, "Cl": 33.1}}, "structure": {"cell": {"a": 7.405, "b": 8.321, "c": 13.181, "beta": 123.33}, "sites": [["Cs", "2a", 0, 0, 0], ["Cs", "4e", 0.2858, 0.0731, 0.7565], ["Pd", "2d", 0.5, 0, 0.5], ["Cl", "4e", 0.2296, 0.0211, 0.2933], ["Cl", "4e", 0.259, 0.6477, 0.0281], ["Cl", "4e", 0.3861, 0.2318, 0.046]], "relaxed_in": "r²SCAN+rVV10", "starting_structure": "a calculated one from the Alexandria database"}, "ground_state": {"method": "r²SCAN+rVV10", "program": "our DFT code", "energy_above_hull_meV_per_atom": 82, "magnetic_order": "antiferromagnetic"}, "notes_on_the_results": {"notes": ["The basins leave out 3% of the cell, where the density is under 0.001 electrons per bohr³."]}, "run_times": {"this_property": ["Our DFT code, r²SCAN+rVV10 single point with Bader charges (40 atoms, 32 k-points, spin-polarised): 1.9 min on 16 vCPUs (Intel Xeon)."]}}